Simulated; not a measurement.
{"formula": "InP", "crystal": "InP", "space_group": "F-43m", "property": "how much a point defect lowers the lattice thermal conductivity", "of": {"defect": "Cl on P's site", "site": "4c (0.25, 0.25, 0.25)", "charge": 0, "unpaired_electrons": 0, "guest's_distance_from_that_site_in_r²SCAN_Å": 1.09, "masses_amu": {"Cl": 35.4, "P": 31.0}, "1e20_per_cm3_as_percent_of_the_atoms": 0.26}, "series": ["Defects on P's site in InP, at a charge of 0, as scatterers of heat", "Cl on P's site in InP, at each charge, as a scatterer of heat", "Cl on P's site in different crystals, at a charge of 0, as a scatterer of heat"], "method": {"programs": "VASP 6.6.1 for the forces, phono3py 4.13 for three-phonon scattering and the Boltzmann equation, FourPhonon 1.3 for four-phonon scattering, and our own scripts for the sum over the three lowest branches, isotope scattering (by Tamura's formula), relaxations, force constants and T-matrix", "steps": ["The defect's spin and starting structure were taken from a separate search of ours in VASP, among several structures. By that search's energies in r²SCAN+rVV10, set against HSE06's band edges, this is its stable charge for Fermi levels from 1.24 to 1.42 eV above the valence-band top, in a gap of 1.42 eV.", "It was relaxed in r²SCAN in supercells of 64 and 216 sites, and from r²SCAN's structure in HSE06 and in PBEsol in 64, each at that method's own lattice constants. Since one k-point can distort a defect in the small supercell, r²SCAN relaxed it there with 4 symmetric ones, and the force that one alone then leaves was taken out of the other two methods' relaxations. Its distances and stretching constants are given for the large supercell in r²SCAN, and for the small one in the other two.", "In each of those, force constants were calculated for the guest and its first neighbours, and for any far-moved or spin-bearing atoms and their neighbours, by moves of ±0.02 Å, with symmetry used for equivalent atoms. HSE06 and PBEsol take the change from the small supercell to the large one from r²SCAN. Further out, to about 12 Å, the change in the force constants comes from the defect's strain and the pure crystal's third-order constants.", "Each phonon's rate of scattering is the T-matrix's, which holds to all orders for one defect in an endless crystal (after Mingo and others, 2010). It's averaged over the defect's orientations, multiplied by the concentration, and added to the phonon's other rates. A rate that is given for a frequency is a weighted mean over the phonons within about 12% of it, each scaled to it as the fourth power (or within about 20% and as the square, for the pure crystal's). So near a sharp resonance it can be far from the rate at that very frequency. Mass and bonds interfere, so their separate parts don't add up to the whole. A resonance here is a frequency at which one scattering channel's phase shift rises through an odd multiple of π/2, where that channel scatters as strongly as it can. It may be sharp or very broad, and is counted only if the shift goes on by at least 0.1π before it falls back. The shifts are found with the crystal's spectrum smoothed over about 0.2% of its highest frequency, so a resonance that needs a sharper feature of that spectrum, such as a flat band's edge, isn't counted. In 200 tests on coarser grids of frequencies and wavevectors, 96% gave the same result within 3%. In the others the lowest resonance moved by up to 60%, or was found on only one grid.", "The pure crystal was relaxed in each method, at 0 K and with no thermal expansion. HSE06's was relaxed in r²SCAN with the hybrid's change in the forces and stress added, as found in a supercell of 64 atoms.", "Its harmonic force constants come from moving each atom by ±0.02 Å, in r²SCAN in a supercell of 216 atoms. HSE06's and PBEsol's are those, plus the method's own difference from r²SCAN in 64 atoms. Each supercell has one k-point, away from Γ, and a cutoff of 420 eV. The host's In has its d shell in the PAW core. The dipoles' long-range part has VASP's Born charges in PBEsol, and the electronic permittivity in r²SCAN from our DFT code. It's multiplied by 1.01 in HSE06 and 0.87 in PBEsol, as fitted to their distant force constants.", "Its third- and fourth-order constants were fitted to the forces in small, randomly shaken supercells, in r²SCAN and in PBEsol. HSE06 has no fit of its own. It takes r²SCAN's, with the third order multiplied by 1.04, the ratio of the two methods' cubic forces in one shaken supercell.", "The conductivity is the lattice's alone, with three-phonon, four-phonon and natural isotope scattering, and is a mean over directions unless one is named. Relaxation times were summed over a mesh of 29,791 wavevectors, except in the three lowest branches, which our own script summed over 6,000 distinct ones that crowd towards Γ. There the three- and four-phonon rates are interpolated, with the three-phonon ones near Γ calculated on meshes two and four times as fine. For longer waves than were calculated, both are taken to fall as the square of the frequency. What the full solution of the Boltzmann equation adds to the relaxation times' result was taken from a mesh of 9,261 wavevectors, and the tunnelling between branches was added."], "known_error": "This method missed our pass mark against measurements at 300 K. For 11 impurities that give few free carriers, r²SCAN's added thermal resistivity is typically off by a factor of 1.6, either way, where the mark was 1.5. The worst three are off by 2.5 to 3, and the conductivity itself typically by 22%. Of 21 pairs of their samples that differ clearly, 15 are in the right order. A twelfth impurity gave no result. The change in the force constants is cut off beyond the nearest atoms, in every method alike. Against r²SCAN's own forces for a frozen sound wave, on ten dopants, that put the bonds' part of the scattering off by about 10% in the middle of the acoustic band, and by a typical factor of 1.5 (2.7 at worst) at the lowest frequencies tested, either way. Against published calculations of 12 defects, r²SCAN's added resistivity is within 40% for nine. For three shallow dopants it's about two to four times smaller than theirs, which we haven't explained."}, "results": {"r²SCAN": {"mean_conductivity_at_300_K_W_per_m_K": {"pure": 63.4, "1e17 per cm³": 61.9, "1e18 per cm³": 53.3, "1e19 per cm³": 33.0, "1e20 per cm³": 13.4, "1e21 per cm³": 4.13}, "defects_per_cm3_that_lower_it_by": {"a tenth": 5.2e+17, "half": 1.1e+19}, "with_1e20_defects_per_cm3": {"fall_at_300_K_percent": 79, "added_thermal_resistivity_at_300_K_m_K_per_kW": 59, "conductivity_at_300_K_with_part_of_the_scattering_W_per_m_K": {"the change of mass alone": 63.2, "the change of the bonds alone": 13.4}, "other_conductivities_W_per_m_K": {"at 200 K": {"pure": 114, "with_defects": 17.3}, "at 400 K": {"pure": 41.8, "with_defects": 11.2}, "at 600 K": {"pure": 23.1, "with_defects": 8.46}, "with boundaries that limit free paths to 20 nm, at 300 K": {"pure": 5.05, "with_defects": 3.03}, "with boundaries that limit free paths to 100 nm, at 300 K": {"pure": 14.2, "with_defects": 5.22}, "with boundaries that limit free paths to 1000 nm, at 300 K": {"pure": 36.9, "with_defects": 7.75}}, "below_which_half_of_the_heat_is_carried_by_relaxation_times_at_300_K": {"frequency_THz": {"pure": 1.5}, "free_path_nm": {"pure": 620}}, "mean_scattering_rates_of_phonons_at_300_K_per_ns": {"0.5 THz": {"by_the_defects": 0.83, "by_their_mass_alone": 7.7e-05, "by_their_bonds_alone": 0.81, "in_the_pure_crystal": 1.2}, "1 THz": {"by_the_defects": 62, "by_their_mass_alone": 0.0016, "by_their_bonds_alone": 51, "in_the_pure_crystal": 5.0}, "1.5 THz": {"by_the_defects": 130, "by_their_mass_alone": 0.015, "by_their_bonds_alone": 130, "in_the_pure_crystal": 5.9}, "2 THz": {"by_the_defects": 72, "by_their_mass_alone": 0.069, "by_their_bonds_alone": 72, "in_the_pure_crystal": 20}}}, "lowest_resonance": {"frequency_THz": 1.2}, "the_guest's_neighbours": [{"to": "2 In", "distance_Å": 2.6, "stretching_constant_eV_per_Å2": 2.8}, {"to": "2 In", "distance_Å": 3.13, "stretching_constant_eV_per_Å2": 0.6}], "P's_neighbours_in_the_pure_crystal": [{"to": "4 In", "distance_Å": 2.58, "stretching_constant_eV_per_Å2": 5.6}], "principal_stiffnesses_against_moving_that_atom_alone_eV_per_Å2": {"Cl": [0.5, 3.0, 7.0], "P in the pure crystal": [10.5, 10.5, 10.5]}}, "HSE06": {"mean_conductivity_at_300_K_W_per_m_K": {"pure": 70.2, "1e17 per cm³": 68.4, "1e18 per cm³": 58.2, "1e19 per cm³": 35.1, "1e20 per cm³": 13.5, "1e21 per cm³": 3.96}, "defects_per_cm3_that_lower_it_by": {"a tenth": 4.7e+17, "half": 1e+19}, "with_1e20_defects_per_cm3": {"fall_at_300_K_percent": 81, "added_thermal_resistivity_at_300_K_m_K_per_kW": 60, "conductivity_at_300_K_with_part_of_the_scattering_W_per_m_K": {"the change of mass alone": 69.9, "the change of the bonds alone": 13.6}, "other_conductivities_W_per_m_K": {"at 200 K": {"pure": 124, "with_defects": 17.1}, "at 400 K": {"pure": 46.4, "with_defects": 11.4}, "at 600 K": {"pure": 26.5, "with_defects": 8.74}, "with boundaries that limit free paths to 20 nm, at 300 K": {"pure": 5.17, "with_defects": 3.09}, "with boundaries that limit free paths to 100 nm, at 300 K": {"pure": 14.8, "with_defects": 5.35}, "with boundaries that limit free paths to 1000 nm, at 300 K": {"pure": 39.8, "with_defects": 7.83}}, "below_which_half_of_the_heat_is_carried_by_relaxation_times_at_300_K": {"frequency_THz": {"pure": 1.6}, "free_path_nm": {"pure": 690}}, "mean_scattering_rates_of_phonons_at_300_K_per_ns": {"0.5 THz": {"by_the_defects": 0.97, "by_their_mass_alone": 6.9e-05, "by_their_bonds_alone": 0.94, "in_the_pure_crystal": 1.1}, "1 THz": {"by_the_defects": 99, "by_their_mass_alone": 0.0014, "by_their_bonds_alone": 78, "in_the_pure_crystal": 4.9}, "1.5 THz": {"by_the_defects": 140, "by_their_mass_alone": 0.011, "by_their_bonds_alone": 150, "in_the_pure_crystal": 4.6}, "2 THz": {"by_the_defects": 68, "by_their_mass_alone": 0.061, "by_their_bonds_alone": 69, "in_the_pure_crystal": 17}}}, "lowest_resonance": {"frequency_THz": 1.1}, "the_guest's_neighbours": [{"to": "2 In", "distance_Å": 2.58, "stretching_constant_eV_per_Å2": 2.7}, {"to": "2 In", "distance_Å": 3.13, "stretching_constant_eV_per_Å2": 0.7}], "P's_neighbours_in_the_pure_crystal": [{"to": "4 In", "distance_Å": 2.56, "stretching_constant_eV_per_Å2": 5.8}], "principal_stiffnesses_against_moving_that_atom_alone_eV_per_Å2": {"Cl": [0.5, 3.1, 7.0], "P in the pure crystal": [10.9, 10.9, 10.9]}}, "PBEsol": {"mean_conductivity_at_300_K_W_per_m_K": {"pure": 52.4, "1e17 per cm³": 51.4, "1e18 per cm³": 45.1, "1e19 per cm³": 28.6, "1e20 per cm³": 12.2, "1e21 per cm³": 4.01}, "defects_per_cm3_that_lower_it_by": {"a tenth": 6.4e+17, "half": 1.3e+19}, "with_1e20_defects_per_cm3": {"fall_at_300_K_percent": 77, "added_thermal_resistivity_at_300_K_m_K_per_kW": 63, "conductivity_at_300_K_with_part_of_the_scattering_W_per_m_K": {"the change of mass alone": 52.2, "the change of the bonds alone": 12.2}, "other_conductivities_W_per_m_K": {"at 200 K": {"pure": 97.6, "with_defects": 16.0}, "at 400 K": {"pure": 34.2, "with_defects": 10.0}, "at 600 K": {"pure": 18.5, "with_defects": 7.39}, "with boundaries that limit free paths to 20 nm, at 300 K": {"pure": 4.65, "with_defects": 2.81}, "with boundaries that limit free paths to 100 nm, at 300 K": {"pure": 12.4, "with_defects": 4.75}, "with boundaries that limit free paths to 1000 nm, at 300 K": {"pure": 30.6, "with_defects": 6.95}}, "below_which_half_of_the_heat_is_carried_by_relaxation_times_at_300_K": {"frequency_THz": {"pure": 1.4}, "free_path_nm": {"pure": 630}}, "mean_scattering_rates_of_phonons_at_300_K_per_ns": {"0.5 THz": {"by_the_defects": 1.1, "by_their_mass_alone": 9e-05, "by_their_bonds_alone": 1.0, "in_the_pure_crystal": 1.5}, "1 THz": {"by_the_defects": 120, "by_their_mass_alone": 0.002, "by_their_bonds_alone": 99, "in_the_pure_crystal": 4.5}, "1.5 THz": {"by_the_defects": 88, "by_their_mass_alone": 0.023, "by_their_bonds_alone": 90, "in_the_pure_crystal": 9.6}, "2 THz": {"by_the_defects": 86, "by_their_mass_alone": 0.07, "by_their_bonds_alone": 87, "in_the_pure_crystal": 27}}}, "lowest_resonance": {"frequency_THz": 1.0}, "the_guest's_neighbours": [{"to": "2 In", "distance_Å": 2.6, "stretching_constant_eV_per_Å2": 2.6}, {"to": "2 In", "distance_Å": 3.09, "stretching_constant_eV_per_Å2": 0.7}], "P's_neighbours_in_the_pure_crystal": [{"to": "4 In", "distance_Å": 2.57, "stretching_constant_eV_per_Å2": 5.6}], "principal_stiffnesses_against_moving_that_atom_alone_eV_per_Å2": {"Cl": [0.4, 2.8, 6.6], "P in the pure crystal": [10.2, 10.2, 10.2]}}}, "agreement": "At 300 K, 1e20 of these defects per cm³ lower the mean conductivity by 79% in r²SCAN, 81% in HSE06 and 77% in PBEsol. So the methods agree closely on the added resistivity, whose largest value is 1.07 times the smallest. Beside that of the P that it replaces, the guest's mean stiffness is 67% lower in r²SCAN, 68% lower in HSE06 and 68% lower in PBEsol. In every method the change of the bonds alone scatters more than that of mass. The lowest resonance is at 1.2 THz in r²SCAN, 1.1 THz in HSE06 and 1.0 THz in PBEsol.", "structure": {"host": {"cell_in_Å": {"r²SCAN": {"a": 5.947}, "HSE06": {"a": 5.922}, "PBEsol": {"a": 5.932}}, "sites_in_r²SCAN": [["In", "4a", 0.0, 0.0, 0.0], ["P", "4c", 0.25, 0.25, 0.25]], "starting_structure": "a measured one from the Crystallography Open Database"}, "the_guest's_place_in_r²SCAN_as_fractions_of_the_cell": [0.25, 0.067, 0.25], "nearby_atoms_in_r²SCAN_in_Å_from_the_guest_with_x_along_a_and_y_in_the_plane_of_a_and_b": [["Cl", 0.0, 0.0, 0.0], ["In", -1.75, -0.78, -1.75], ["In", 1.75, -0.78, 1.75], ["In", 1.07, 2.75, -1.07], ["In", -1.07, 2.75, 1.07], ["P", -3.07, -2.0, 0.02], ["P", -0.02, -2.0, 3.07], ["P", 3.07, -2.0, -0.02], ["P", 0.02, -2.0, -3.07], ["In", -1.48, -3.42, 1.48], ["In", 1.48, -3.42, -1.48], ["P", 2.73, 1.22, -2.73], ["P", -2.73, 1.22, 2.73], ["P", -2.97, 1.09, -2.97], ["P", 2.97, 1.09, 2.97]]}, "notes": {"on all the methods": ["These values are for this defect alone, spread at random, with no clusters or precipitates. The higher concentrations may be far more than the crystal can dissolve.", "In r²SCAN the guest has moved 1.1 Å off the site of the P that it replaces, so it isn't a plain substitution, and is more like an interstitial beside a vacancy.", "Spin–orbit coupling is left out.", "In r²SCAN, the added resistivity at 1e20 per cm³ changes by 3.1% without the finest mesh of wavevectors, by relaxation times.", "The pure crystal's own force constants and scattering rates were calculated once beforehand, in 161 core-hours, which the runs below leave out."], "on r²SCAN": ["The guest is held so loosely that it would move by 0.29 Å (root mean square) along its softest direction at 300 K, against 0.10 Å in the pure crystal. Harmonic force constants describe that poorly, so these values are rough.", "Left free, it lost some of the symmetry of r²SCAN's structure in the small supercell, but gained under 1 meV by that. The single k-point lacks that symmetry too and is the likely cause, so it was relaxed again with the symmetry held, and that is the structure used."], "on HSE06": ["The guest is held so loosely that it would move by 0.31 Å (root mean square) along its softest direction at 300 K, against 0.10 Å in the pure crystal. Harmonic force constants describe that poorly, so these values are rough."], "on PBEsol": ["The guest is held so loosely that it would move by 0.35 Å (root mean square) along its softest direction at 300 K, against 0.11 Å in the pure crystal. Harmonic force constants describe that poorly, so these values are rough.", "Left free, it lost some of the symmetry of r²SCAN's structure in the small supercell, but gained only 1 meV by that. The single k-point lacks that symmetry too and is the likely cause, so it was relaxed again with the symmetry held, and that is the structure used."]}, "run_times": ["r²SCAN relaxation in VASP, 4 runs (64 to 216 atoms): 531 to 1,625 s each on 32 vCPUs (AMD EPYC).", "r²SCAN relaxation in VASP (64 atoms): 69 s on 16 vCPUs (AMD EPYC).", "r²SCAN force constants in VASP (64 atoms): 1,591 s on 16 vCPUs (AMD EPYC).", "the change in the force constants, and the supercell's stability, 4 runs: 2 s each on 4 vCPUs (AMD EPYC).", "r²SCAN force constants in VASP, 9 runs (216 atoms): 1,110 to 2,371 s each on 32 vCPUs (AMD EPYC, Intel Xeon).", "the T-matrix, and the Boltzmann equation in phono3py, 3 runs: 268 to 385 s each on 16 vCPUs (AMD EPYC, Intel Xeon).", "the scattering's phase shifts, for any resonances, 3 runs: 73 to 104 s each on 16 vCPUs (Intel Xeon).", "HSE06 relaxation in VASP (64 atoms): 485 s on 16 vCPUs (AMD EPYC).", "HSE06 force constants in VASP, 3 runs (64 atoms): 1,058 to 2,384 s each on 16 vCPUs (AMD EPYC, Intel Xeon).", "PBEsol relaxation in VASP, 2 runs (64 atoms): 79 to 150 s each on 16 vCPUs (AMD EPYC).", "PBEsol force constants in VASP (64 atoms): 805 s on 16 vCPUs (Intel Xeon)."]}